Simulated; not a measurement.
{"property": "hyperfine couplings of a paramagnetic defect, as ESR and ENDOR would see them", "host": "β-Si₃N₄", "formula": "Si3N4", "defect": "a vacancy of Si", "symbol": "v_Si", "charge": -1, "spin_S": "1/2", "method": "Every coupling is calculated by DFT, and not measured, in the plane-wave PAW program VASP 6.6.1 (a patched build), with the tensors as in Szász, Hornos, Marsman and Gali (Phys. Rev. B 88, 075202). Each is under its method's name: the screened hybrid HSE06; DD-PBE0, an unscreened hybrid with a share of 1/ε∞ = 0.248 of exact exchange (with ε∞ from r²SCAN in our DFT code); the meta-GGA r²SCAN; or the GGA PBEsol. With less exact exchange a trapped carrier tends to spread further. The cell has 168 sites, on r²SCAN's lattice from our DFT code, with the Γ point alone, a cutoff of 400 eV and the PAW files N and Si_GW. The starting structure and the spin came from an earlier search over sites, shapes and spins, in r²SCAN and HSE06 in our DFT code. HSE06 relaxed it at that spin, aiming at forces under 0.05 eV/Å. Each method was then made self-consistent at that one structure and spin, from HSE06's orbitals. The contact term includes VASP's perturbative term for the core's polarisation at N, which VASP finds with a GGA's potential in every method. It leaves out the frozen core's polarisation at Si. The calculation is scalar-relativistic, with no spin–orbit coupling, and so has no g shift and no orbital term. It has no vibrations either. Nuclear spins, moments and abundances are from EasySpin's table, after Stone (IAEA INDC(NDS)-0658 and 0650).", "lab_check": "For nuclei other than transition-metal guests' own, the method passed its check against 73 measured couplings of 45 centres: HSE06's median error in a coupling's size was 7%, with 65 within 30%. DD-PBE0's was 7%, r²SCAN's 10% and PBEsol's 19%. HSE06's median error in 16 measured quadrupole couplings' sizes was 8%, and 58 of 71 centres had the point group of their source's model. Signs weren't checked, and many of the measured values were read from abstracts or from others' tables. Another 8 measured centres have no finished calculation.", "known_error": "In tests in HSE06 on a few centres, the largest coupling of the atom with the most spin changed by up to 7% in a cell twice as large (5 centres, in SiC, AlN, Si₃N₄ and HfO₂), by up to 3% with a higher cutoff and finer grids (9 centres), and by under 1% when relaxed further (10). In the first two of those tests, weaker couplings changed by up to 11% and 6%. All of those were at the Γ point. For five more centres in smaller cells of InGaZnO₄, In₂O₃ and ZnO, three of them at a mean-value point, the higher cutoff and finer grids changed none by over 4%. In narrower gaps the spin reaches further, and the errors are larger: for Se⁺ in Si, in PBEsol, 512 sites on a mesh changed the nearest Si's coupling by about 20%, and a weaker one by over a factor of two. Each PAW file was tested on a few small radicals or free ions, against all-electron X2C in PySCF in the same functional, with the coupling's operator by our own code. Each isotope below has VASP's error in a for the worst test with s-like spin, and for the worst with pure p or d spin, whose a comes from polarisation alone, where there was such a test. Those errors are percentages of the all-electron HSE06 value, and a positive one lies on the side away from zero. With p or d spin, much of r²SCAN's and PBEsol's difference from HSE06 in a is this error in the core's treatment, so b and the atoms' spins compare the functionals more fairly. The field gradients weren't tested in that way. Quadrupole couplings of B, Zn, Ga, Ge and In may be somewhat off. Searching 61 defects again, with three times the random moves, found a lower state at 7 of their 183 stable charges (4%).", "definitions": "Couplings are for H = S·A·I, with the state's whole spin S, and include the sign of the isotope's magnetic moment. The isotropic part a is the contact term. The axial part b is half of the dipolar principal value of largest size, so an axial tensor has a + 2b along its axis and a − b across it. At g = 2, 28.0 MHz splits a line by 1 mT. Vzz is the electric field gradient's principal value of largest size, and η is |Vxx − Vyy|/|Vzz|. In the methods other than HSE06, b and Vzz are from the principal values whose axes lie nearest to HSE06's. An atom's spin is the net spin, in electrons, of all the space that is nearer to it than to any other atom, so a vacancy's is shared among its neighbours. The parts by angular momentum are those within its PAW sphere, which misses much of a diffuse orbital and can take in some of a neighbour's. Places are in Å from the defect's middle. They and the axes are in the Cartesian frame of the primitive cell below. A small v is a vacancy.", "structure_in_HSE06": {"in_words": "One N lies between the sites, with 1 N at 1.50 Å and 2 Si at 1.73 to 1.77 Å. A 4-fold site of Si is empty, 2.75 Å from the N. A 3-fold site of N is empty, 1.04 Å from the N. The two empty sites are 1.73 Å apart. Of the host's other atoms, these have drawn together: Si–N from 3.11 to 1.78 Å. Of the host's other atoms, these have drawn apart: Si–N from 1.73 to 2.59 Å. A host's atom between the sites, with an empty site beside it, has sometimes just swung aside, with its bonds whole.", "atoms_as_element_x_y_z_spin": ["N 0.88 -0.91 0.00 0.00", "N 1.67 -2.17 0.00 0.00", "Si -0.79 -1.35 -0.01 0.00", "Si 1.95 0.50 0.00 0.00", "N -2.30 -0.41 0.01 0.00", "N -1.08 1.99 -1.53 0.03", "N -1.31 2.03 1.64 0.80"]}, "spin_on_all_atoms_by_element": {"HSE06": {"N": 0.98, "Si": 0.02}, "DD-PBE0": {"N": 0.98, "Si": 0.02}, "r²SCAN": {"N": 0.99, "Si": 0.01}, "PBEsol": {"N": 0.97, "Si": 0.03}}, "isotopes": {"¹⁴N": {"I": "1", "γ/2π_MHz/T": 3.078, "Q_barn": 0.02044, "natural_abundance_percent": 99.632, "tests_on_radicals": {"with s-like spin": {"all_electron_a_in_HSE06_MHz": 127, "VASP's_error_percent": {"HSE06": 2, "r²SCAN": 13, "PBEsol": 5}}, "with pure p spin": {"all_electron_a_in_HSE06_MHz": 26.2, "VASP's_error_percent": {"HSE06": 6, "r²SCAN": 67, "PBEsol": 22}}, "VASP's_error_in_b_in_HSE06_percent": 3}}, "²⁹Si": {"I": "1/2", "γ/2π_MHz/T": -8.465, "natural_abundance_percent": 4.6832, "tests_on_radicals": {"with s-like spin": {"all_electron_a_in_HSE06_MHz": -416, "VASP's_error_percent": {"HSE06": 1, "r²SCAN": -5, "PBEsol": 2}}, "with pure p spin": {"all_electron_a_in_HSE06_MHz": -145, "VASP's_error_percent": {"HSE06": 3, "r²SCAN": -15, "PBEsol": 8}}, "VASP's_error_in_b_in_HSE06_percent": -1}}}, "about_the_shells": "No symmetry was imposed on the runs. The approximate point group has those of the crystal's operations that keep the nearby atoms within 0.07 Å (0.2 Å in a flexible network, if its bonds match), and the main spins and their couplings within 15%, in HSE06 or on a mesh if one was run. Spins and tensors are averaged over it, since the supercell and its k-point often have less symmetry than the defect. Where they split like nuclei by more than that, the group found is too low. A shell is the nuclei of one element that lie about as far from the defect's middle and whose principal values match within about 5% of the largest, by symmetry or by chance. Its values are their mean, and its place, neighbours and axis are those of one of them. Only the defect's own atoms, those with the most spin and the most strongly coupled are given, and none that lies nearly as close to the defect's image in the next cell. The values are for one frozen structure, whose spin can be gathered on fewer atoms than ESR finds. A real centre that hops or tunnels between like distortions shows their average, and one on another of the host's sites may differ.", "approximate_point_group": "C1", "shells": [{"nucleus": "¹⁴N", "count": 1, "role": "the defect's own", "place_Å": "0.88 -0.91 0.00", "from_the_nearest_atom_with_the_most_spin_Å": 4.01, "neighbours": "1 N at 1.50 Å and 2 Si at 1.73 to 1.77 Å", "spin_on_each_atom": {"HSE06": 0.0, "DD-PBE0": 0.0, "r²SCAN": -0.001, "PBEsol": 0.0}, "isotropic_a_MHz": {"HSE06": -0.18, "DD-PBE0": -0.18, "r²SCAN": -0.22, "PBEsol": -0.09}, "core's_part_of_a_in_HSE06_MHz": 0.01, "axial_b_MHz": {"HSE06": 0.09, "DD-PBE0": 0.09, "r²SCAN": 0.09, "PBEsol": 0.07}, "principal_values_in_HSE06_MHz": [-0.27, -0.26, 0.0], "axis_of_b_in_HSE06": "-0.53 0.77 0.36", "quadrupole_coupling_eQVzz/h_MHz": {"HSE06": 6.91, "DD-PBE0": 6.91, "r²SCAN": 7.01, "PBEsol": 6.61}, "η_in_HSE06": 0.81}, {"nucleus": "¹⁴N", "count": 1, "role": "the one with the most spin in HSE06", "place_Å": "-1.31 2.03 1.64", "neighbours": "2 Si at 1.69 Å", "spin_on_each_atom": {"HSE06": 0.797, "DD-PBE0": 0.798, "r²SCAN": 0.746, "PBEsol": 0.606}, "spin_in_its_sphere_in_HSE06": {"s": 0.022, "p": 0.51}, "isotropic_a_MHz": {"HSE06": 33.0, "DD-PBE0": 32.7, "r²SCAN": 52.9, "PBEsol": 20.9}, "core's_part_of_a_in_HSE06_MHz": -36.5, "axial_b_MHz": {"HSE06": 36.9, "DD-PBE0": 37.0, "r²SCAN": 35.3, "PBEsol": 27.9}, "principal_values_in_HSE06_MHz": [107, -4.57, -3.21], "axis_of_b_in_HSE06": "0.67 -0.37 -0.64", "quadrupole_coupling_eQVzz/h_MHz": {"HSE06": 5.43, "DD-PBE0": 5.45, "r²SCAN": 5.03, "PBEsol": 3.83}, "η_in_HSE06": 0.6}, {"nucleus": "²⁹Si", "count": 1, "place_Å": "-1.33 3.71 1.43", "from_the_nearest_atom_with_the_most_spin_Å": 1.69, "neighbours": "4 N at 1.69 to 1.75 Å", "spin_on_each_atom": {"HSE06": -0.001, "DD-PBE0": 0.0, "r²SCAN": -0.004, "PBEsol": 0.0}, "spin_in_its_sphere_in_HSE06": {"s": -0.003, "p": -0.008, "d": 0.008}, "isotropic_a_MHz": {"HSE06": 27.7, "DD-PBE0": 27.6, "r²SCAN": 28.2, "PBEsol": 20.0}, "axial_b_MHz": {"HSE06": -1.57, "DD-PBE0": -1.59, "r²SCAN": -1.2, "PBEsol": -1.13}, "principal_values_in_HSE06_MHz": [30.1, 28.5, 24.6], "axis_of_b_in_HSE06": "0.23 0.91 -0.34"}, {"nucleus": "²⁹Si", "count": 1, "place_Å": "-1.14 0.97 2.94", "from_the_nearest_atom_with_the_most_spin_Å": 1.69, "neighbours": "4 N at 1.69 to 1.74 Å", "spin_on_each_atom": {"HSE06": 0.011, "DD-PBE0": 0.011, "r²SCAN": 0.007, "PBEsol": 0.011}, "spin_in_its_sphere_in_HSE06": {"s": -0.003, "p": -0.004, "d": 0.01}, "isotropic_a_MHz": {"HSE06": 24.6, "DD-PBE0": 24.4, "r²SCAN": 25.4, "PBEsol": 17.4}, "axial_b_MHz": {"HSE06": -2.57, "DD-PBE0": -2.59, "r²SCAN": -2.39, "PBEsol": -2.12}, "principal_values_in_HSE06_MHz": [27.6, 26.8, 19.5], "axis_of_b_in_HSE06": "-0.51 0.79 -0.35"}, {"nucleus": "¹⁴N", "count": 1, "place_Å": "-2.17 4.12 2.91", "from_the_nearest_atom_with_the_most_spin_Å": 2.59, "neighbours": "3 Si at 1.74 to 1.75 Å", "spin_on_each_atom": {"HSE06": 0.092, "DD-PBE0": 0.092, "r²SCAN": 0.103, "PBEsol": 0.114}, "spin_in_its_sphere_in_HSE06": {"s": 0.005, "p": 0.066}, "isotropic_a_MHz": {"HSE06": 11.5, "DD-PBE0": 11.6, "r²SCAN": 13.4, "PBEsol": 8.48}, "core's_part_of_a_in_HSE06_MHz": -5.0, "axial_b_MHz": {"HSE06": 5.26, "DD-PBE0": 5.24, "r²SCAN": 5.85, "PBEsol": 6.0}, "principal_values_in_HSE06_MHz": [22.0, 6.32, 6.23], "axis_of_b_in_HSE06": "0.03 0.92 0.40", "quadrupole_coupling_eQVzz/h_MHz": {"HSE06": -1.93, "DD-PBE0": -1.94, "r²SCAN": -1.78, "PBEsol": -1.54}, "η_in_HSE06": 0.19}, {"nucleus": "¹⁴N", "count": 1, "place_Å": "-1.08 1.99 -1.53", "from_the_nearest_atom_with_the_most_spin_Å": 3.18, "neighbours": "2 Si at 1.63 Å", "spin_on_each_atom": {"HSE06": 0.026, "DD-PBE0": 0.026, "r²SCAN": 0.049, "PBEsol": 0.094}, "spin_in_its_sphere_in_HSE06": {"s": 0.002, "p": 0.018}, "isotropic_a_MHz": {"HSE06": 6.3, "DD-PBE0": 6.26, "r²SCAN": 10.5, "PBEsol": 14.4}, "core's_part_of_a_in_HSE06_MHz": -1.18, "axial_b_MHz": {"HSE06": 1.38, "DD-PBE0": 1.35, "r²SCAN": 2.39, "PBEsol": 4.15}, "principal_values_in_HSE06_MHz": [9.06, 4.95, 4.89], "axis_of_b_in_HSE06": "0.11 -0.29 0.95", "quadrupole_coupling_eQVzz/h_MHz": {"HSE06": 0.88, "DD-PBE0": 0.89, "r²SCAN": 0.76, "PBEsol": 0.67}, "η_in_HSE06": 0.49}, {"nucleus": "¹⁴N", "count": 1, "place_Å": "0.25 -0.04 2.81", "from_the_nearest_atom_with_the_most_spin_Å": 2.85, "neighbours": "3 Si at 1.73 to 1.75 Å", "spin_on_each_atom": {"HSE06": 0.02, "DD-PBE0": 0.02, "r²SCAN": 0.024, "PBEsol": 0.028}, "spin_in_its_sphere_in_HSE06": {"s": 0.001, "p": 0.015}, "isotropic_a_MHz": {"HSE06": 2.79, "DD-PBE0": 2.78, "r²SCAN": 3.13, "PBEsol": 2.2}, "core's_part_of_a_in_HSE06_MHz": -1.09, "axial_b_MHz": {"HSE06": 1.27, "DD-PBE0": 1.26, "r²SCAN": 1.47, "PBEsol": 1.56}, "principal_values_in_HSE06_MHz": [5.32, 1.56, 1.48], "axis_of_b_in_HSE06": "0.38 -0.50 0.78", "quadrupole_coupling_eQVzz/h_MHz": {"HSE06": -1.98, "DD-PBE0": -1.99, "r²SCAN": -1.9, "PBEsol": -1.73}, "η_in_HSE06": 0.07}, {"nucleus": "²⁹Si", "count": 1, "place_Å": "-3.77 4.80 2.91", "from_the_nearest_atom_with_the_most_spin_Å": 3.92, "neighbours": "4 N at 1.73 to 1.74 Å", "spin_on_each_atom": {"HSE06": 0.003, "DD-PBE0": 0.003, "r²SCAN": 0.003, "PBEsol": 0.004}, "spin_in_its_sphere_in_HSE06": {"d": 0.002}, "isotropic_a_MHz": {"HSE06": 2.65, "DD-PBE0": 2.6, "r²SCAN": 3.38, "PBEsol": 3.4}, "axial_b_MHz": {"HSE06": -0.5, "DD-PBE0": -0.51, "r²SCAN": -0.52, "PBEsol": -0.48}, "principal_values_in_HSE06_MHz": [3.3, 3.0, 1.64], "axis_of_b_in_HSE06": "0.97 -0.14 0.18"}], "agreement_between_methods": {"about": "Each is against HSE06. The overlap is 1 − Σ|s − s′|/Σ(|s| + |s′|) over all atoms, and is 1 where their spins are the same. The counts and the mean are over the shells above that have a principal value of 5 MHz or more in HSE06, and the mean is of the changes' sizes, in the principal value whose axis lies nearest to that of HSE06's largest. DD-PBE0 has nearly HSE06's share of exact exchange in this host, so their agreement is little test.", "DD-PBE0": {"overlap_of_the_atoms'_spins": 1.0, "shells_with_the_same_sign_of_a": "6 of 6", "same_strongest_shell": true, "mean_change_in_the_largest_principal_value_percent": 0}, "r²SCAN": {"overlap_of_the_atoms'_spins": 0.94, "shells_with_the_same_sign_of_a": "6 of 6", "same_strongest_shell": true, "mean_change_in_the_largest_principal_value_percent": 19}, "PBEsol": {"overlap_of_the_atoms'_spins": 0.8, "shells_with_the_same_sign_of_a": "6 of 6", "same_strongest_shell": true, "mean_change_in_the_largest_principal_value_percent": 41}}, "host_crystal": {"space_group": "P6_3/m", "primitive_cell_Å": ["0.0000 0.0000 -2.9061", "3.8027 -6.5865 0.0000", "-7.6055 0.0000 0.0000"], "supercell_matrix": [[0, 2, 1], [0, 1, -1], [-4, -1, 0]], "nearest_image_Å": 13.2}, "run_times": ["a rough start in PBEsol or PBEsol+U, an HSE06 relaxation, and the couplings in HSE06 and then in the three other methods, in VASP (167 atoms): 3,421 s on 16 vCPUs (AMD EPYC)."]}